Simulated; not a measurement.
{"formula": "Nb2Te3S", "space_group": "P3m1", "property": "relaxed structure and formation energy", "method": {"name": "r²SCAN+rVV10", "program": "dft", "known_error": "On layered crystals in our tests, it missed measured formation enthalpies by 0.08 eV per atom and volumes by 1.9% on average. Its competing phases and elements may have used any of our builds. Put on one zero, their energies agreed within 0.13 meV per atom in nine of ten, but about one magnetic run in fifty ended in another state."}, "notes": ["A learned potential took the relaxation's first steps, and DFT finished it. No distortion of lower symmetry was looked for, except any that an order of spins or orbitals brings, so the crystal may be unstable against one.", "The values with spin–orbit coupling rest on a further run, with no atom moved and the spins started along c. All the others leave it out.", "The hull is built from a list of measured and predicted phases of these elements, in the same method. Most of those were relaxed by a learned potential and then loosely by DFT, which in a few left the potential's cell as it was.", "In our tests the cohesive energies of 22 transition metals missed by 0.4 eV per atom on average, and a compound carries its elements' errors in proportion.", "The states at the Fermi level are averaged over about 0.1 eV.", "A label such as Nb1 counts that element's sites, in the structure's order.", "The formation energy is relative to bcc Nb, trigonal Te and orthorhombic S₈.", "Our list of phases has no other structure of this formula, so none was compared.", "r²SCAN+rVV10 can give a metal moments that are too large, or that the real one lacks, and can choose the wrong order."], "caution": "Some of these results are doubtful; see the notes after them.", "structure": {"cell": {"a": 3.606, "c": 13.649}, "sites": [["Nb", "1a", 0, 0, 0], ["Nb", "1a", 0, 0, 0.462], ["Te", "1b", "1/3", "2/3", 0.136], ["Te", "1b", "1/3", "2/3", 0.8635], ["Te", "1c", "2/3", "1/3", 0.6026], ["S", "1c", "2/3", "1/3", 0.3607]], "relaxed_in": "r²SCAN+rVV10", "before_relaxation": {"source": "a calculated one from the Open Quantum Materials Database", "space_group": "P3m1", "cell": {"a": 3.614, "c": 13.651}, "sites": [["Nb", "1a", 0, 0, 0], ["Nb", "1a", 0, 0, 0.4796], ["Te", "1b", "1/3", "2/3", 0.1383], ["Te", "1b", "1/3", "2/3", 0.8638], ["Te", "1c", "2/3", "1/3", 0.6211], ["S", "1c", "2/3", "1/3", 0.3786]]}}, "values": {"formation_energy_eV_per_atom": -0.689, "energy_above_hull_meV_per_atom": 61, "cohesive_energy_eV_per_atom": 4.71, "band_gap_eV": 0.0, "states_at_fermi_level_per_eV_per_atom": 0.48, "unenhanced_sommerfeld_coefficient_mJ_per_K2_per_mol_of_atoms": 1.13, "density_g_per_cm3": 6.49, "volume_Å3_per_atom": 25.61, "magnetic_order": "ferromagnetic", "kind_of_order_is_decided_in_this_method": false, "net_moment_μB_per_formula_unit": 1.62, "formation_energy_with_spin_orbit_eV_per_atom": -0.686, "band_gap_with_spin_orbit_eV": 0.0, "states_at_fermi_level_with_spin_orbit_per_eV_per_atom": 0.49, "dimensions_of_bonding": 2, "is_polar": true, "nearest_neighbours_Å": {"Nb–S": 2.5, "Nb–Te": 2.79}, "neighbours": {"Nb1": "6 Te at 2.79 Å [NbTe₆ trigonal prism]", "Nb2": "3 S at 2.50 Å and 3 Te at 2.83 Å [NbS₃Te₃ trigonal prism]", "Te1": "3 Nb at 2.79 Å", "Te2": "3 Nb at 2.79 Å", "Te3": "3 Nb at 2.83 Å", "S": "3 Nb at 2.50 Å"}, "shortest_distances_of_other_pairs_Å": {"Nb–Nb": 3.61}, "lowest_mixture_of_other_formulas": [{"formula": "NbTe2", "space_group": "C2/m", "share_of_atoms": 0.583, "formation_energy_eV_per_atom": -0.547, "structure_is_from": "the Materials Project"}, {"formula": "Nb2S3", "space_group": "P6_322", "share_of_atoms": 0.278, "formation_energy_eV_per_atom": -1.361, "structure_is_from": "our own calculations"}, {"formula": "NbTe4", "space_group": "P4/ncc", "share_of_atoms": 0.139, "formation_energy_eV_per_atom": -0.385, "structure_is_from": "the Materials Project"}], "energy_above_that_mixture_meV_per_atom": 61}, "notes_on_the_results": {"notes": ["Through its 6 Te, Nb1 shares edges with 6 Nb. Through its 3 Te and 3 S, Nb2 shares edges with 6 Nb.", "The strongest bonds, judged by their lengths, form layers, and the shortest contact between those is Te–S at 3.71 Å.", "The magnetic order is undecided, since the lowest states are too close to rank with confidence."]}, "run_times": {"relaxation_and_ground_state": ["The learned potential PET-MAD, first guess at the structure, which DFT may not use (6 atoms): 13 s on 4 vCPUs (AMD EPYC).", "r²SCAN+rVV10 single point, 6 runs (6 atoms): from 11 s (363 k-points, light settings) to 19 s (432 k-points, spin-polarised, light settings) on 4 vCPUs (AMD EPYC), summing to 94 s.", "r²SCAN+rVV10 single point, 10 runs (spin-polarised, light settings): from 8 s (12 atoms, 225 k-points) to 59 s (24 atoms, 108 k-points) on 16 vCPUs (AMD EPYC), summing to 4.1 min.", "r²SCAN+rVV10 relaxation, 7 runs (spin-polarised): from 15 s (6 atoms, 300 k-points, 6 steps) to 2.3 min (24 atoms, 192 k-points, 2 steps) on 16 vCPUs (AMD EPYC), summing to 6.0 min.", "r²SCAN+rVV10 single point with band energies, 2 runs (6 atoms, 768 k-points, spin-polarised): 19 s (bands at 41 k-points) and 23 s (bands at 183 k-points) on 16 vCPUs (AMD EPYC).", "r²SCAN+rVV10 single point with density of states (6 atoms, 144 k-points, 1,152-point k-mesh for the density of states, spin-polarised): 14 s on 16 vCPUs (AMD EPYC).", "r²SCAN+rVV10+SOC single point with density of states (6 atoms, 144 k-points, 1,152-point k-mesh for the density of states): 32 s on 16 vCPUs (AMD EPYC).", "Together these used 3.2 vCPU-hours."]}}